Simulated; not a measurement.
{"formula": "Pd8BiTe2", "space_group": "C2/m", "property": "electric field gradients and quadrupole couplings", "method": {"name": "r²SCAN", "program": "our DFT code", "known_error": "In our tests on 74 crystals, 83 quadrupole couplings of various elements lay typically 10% from the measured ones, and within 25% four times in five, though small ones can be far off."}, "notes": ["The gradients are for atoms at rest. Vzz is the tensor's principal value of largest size. A coupling is the size of eQVzz/h, for the isotope's tabulated quadrupole moment Q (Stone, IAEA, INDC(NDS)-0833, 2021, and for Bi arXiv:2503.19488). A site's number counts its element's sites in the structure's order. The gradients are calculated with harder PAW data than usual, which can change the gradients at elements other than Bi by about a tenth.", "Spin–orbit coupling is left out, which can move the gradients at and beside Bi and Te. In our tests it moved some heavy elements' by next to nothing, and Bi's in Bi₂Se₃ by over half."], "caution": "Some of these results are doubtful; see the notes after them.", "structure": {"cell": {"a": 15.391, "b": 4.164, "c": 6.367, "beta": 108.33}, "sites": [["Pd", "4i", 0.0868, 0, 0.4592], ["Pd", "4i", 0.1816, 0, 0.9284], ["Pd", "4i", 0.3596, 0, 0.8001], ["Pd", "4i", 0.462, 0, 0.2654], ["Bi", "2a", 0, 0, 0], ["Te", "4i", 0.3055, 0, 0.342]], "relaxed_in": "r²SCAN", "starting_structure": "a calculated one from the Alexandria database"}, "values": {"sites": {"Pd1": {"Vzz_1e21_V_per_m2": 3.21, "asymmetry": 0.76, "isotope": "105Pd", "quadrupole_coupling_size_MHz": 51.2, "highest_NQR_line_MHz": 14.1}, "Pd2": {"Vzz_1e21_V_per_m2": 3.67, "asymmetry": 0.29, "isotope": "105Pd", "quadrupole_coupling_size_MHz": 58.6, "highest_NQR_line_MHz": 17.3}, "Pd3": {"Vzz_1e21_V_per_m2": -3.66, "asymmetry": 0.81, "isotope": "105Pd", "quadrupole_coupling_size_MHz": 58.4, "highest_NQR_line_MHz": 16.0}, "Pd4": {"Vzz_1e21_V_per_m2": 3.89, "asymmetry": 0.72, "isotope": "105Pd", "quadrupole_coupling_size_MHz": 62.0, "highest_NQR_line_MHz": 17.2}, "Bi": {"Vzz_1e21_V_per_m2": 13.2, "asymmetry": 0.53, "Vzz_axis": "along a (towards a neighbouring Pd)", "isotope": "209Bi", "quadrupole_coupling_size_MHz": 135, "highest_NQR_line_MHz": 21.9}, "Te": {"Vzz_1e21_V_per_m2": -6.55, "asymmetry": 0.05}}}, "ground_state": {"method": "r²SCAN", "program": "our DFT code", "energy_above_hull_meV_per_atom": 19, "magnetic_order": "none"}, "notes_on_the_results": {"notes": ["By Löwdin's projections, Bi's p orbital along the axis of Vzz holds 1.02 electrons, and the two across it 1.03 each on average. These counts move charge from anions to cations, so they compare only between sites with like neighbours, and to about 0.03 electron. In our tests an imbalance of under 0.2 electron followed the gradient poorly.", "The gradient at Pd1, Pd2, Pd3 and Pd4 is what is left of large parts that cancel. In our repeats of gradients over 0.3 × 10²¹ V/m² that passed our other checks, our DFT code's and VASP's sizes differed by over a quarter at 3 of 36 sites of Pd and 12 of 55 of Pt.", "At Pd1, Pd2, Pd3, Pd4 and Te, a coarser mesh of k-points may change the gradient by up to a quarter, or by 0.04 × 10²¹ V/m² where it is small.", "Where the asymmetry is near 1, Vzz's sign and axis say little."]}, "run_times": {"this_property": ["Our DFT code, r²SCAN single point with electric field gradients, 2 runs (11 atoms, 800 eV cutoff): 36 s (450 k-points) and 75 s (1,080 k-points) on 16 vCPUs (AMD EPYC).", "Our DFT code, r²SCAN single point (11 atoms, 450 k-points): 26 s on 16 vCPUs (AMD EPYC).", "Together these used 37 vCPU-minutes."]}}